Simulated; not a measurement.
{"material": "amorphous Ta₀.₈Sc₀.₂O₂.₃ on GaN", "family": "amorphous insulators on GaN and silicon carbide", "design": {"channel": "GaN", "host": "Ta", "guest": "Sc", "share": 0.2, "nitrogen": 0}, "what": "one cell of amorphous Ta₀.₈Sc₀.₂O₂.₃", "formula": "Sc6Ta24O69", "method": "Quenched from the melt with the learned potential PET-MAD, which also gave the vibrations, and relaxed with its cell in r²SCAN (our DFT code). The gap with vibrations is from one snapshot, so its difference from the gap at rest is noisy. A gap is at Γ. It passes over one filled level for every 20 anions, and up to as many empty ones that are spread over fewer than ten atoms. The optical permittivity is from r²SCAN in VASP.", "check_against_measurements": {"summary": "Barriers for holes were compared with 18 photoemission values from three groups, mostly of simple oxides on GaN. A change of insulator within one group's values was 0.63 eV off, against 1.03 eV for predicting no change, but among the metal oxides alone it was hardly better than predicting no change. Barriers for electrons failed the same check (1.6 eV off, no better than no change), and oxynitrides, the interface's own dipole and the other properties are unchecked.", "properties": {"barrier for holes": {"bar": "missed, with an error in a change of 0.63 eV, where 0.5 was allowed and predicting no change gives 1.03", "least_change_taken_as_resolved": "0.65 eV"}}, "failed": {"barrier for electrons": "an error in a change of 1.63 eV, against a bar of 0.50 and 1.60 for predicting no change"}}, "known_limit": "Against 12 measured cases on GaN and SiC, ten of this method's conduction edges were within about 0.8 eV, as often high as low. MgO's was about 3 eV too low, and that of an oxide of Al and Ti 1.5 eV too high. So a change in the barrier for electrons between insulators was no better than predicting none.", "caveats": ["By our own rule, a cell is partly crystallised if its cations' strongest Bragg peak is over half a perfect crystal's. Glassy ones have 0.15 to 0.4 of it, and some lie between.", "The hybrid's gaps of these glasses can miss those of real films by about 2 eV either way. Silica's is 9.9 eV against a measured 8.9 (Afanas'ev and Stesmans, 2000), and MgO's barriers on GaN are 2.3 eV for holes and 0.1 for electrons, against a measured 1.2 and 2.8 (Supardan and colleagues, 2019)."], "quench_ps": 13.8, "partly_crystallised": false, "density_g_cm3": 6.442, "optical_permittivity_zz": 3.872, "gap_ev": {"r2scan": 4.066, "hse06": 5.133, "dielectric_dependent_pbe0": 5.978, "dielectric_dependent_pbe0_with_vibrations": 5.623}, "cations": {"Sc": {"anions_around": 6.0, "median_bond_angstrom": 2.114}, "Ta": {"anions_around": 5.417, "median_bond_angstrom": 1.947}}, "largest_force_left_ev_angstrom": 0.112, "structure_from_learned_potential": {"lattice_angstrom": [[11.339, 0.0, 0.0], [0.0, 11.339, 0.0], [0.0, 0.0, 11.339]], "sites_fractional": [["Sc", 0.4954, 0.0824, 0.1642], ["Ta", 0.322, 0.4243, 0.4592], ["Sc", 0.677, 0.832, 0.1663], ["Ta", 0.7761, 0.308, 0.9389], ["Ta", 0.3447, 0.113, 0.5731], ["O", 0.4685, 0.4858, 0.0808], ["O", 0.837, 0.5891, 0.8198], ["Ta", 0.1188, 0.912, 0.4877], ["O", 0.4461, 0.7071, 0.691], ["O", 0.8238, 0.9244, 0.1054], ["O", 0.1066, 0.157, 0.1239], ["O", 0.9341, 0.3672, 0.9185], ["O", 0.7148, 0.1383, 0.9559], ["Ta", 0.3159, 0.4677, 0.1354], ["O", 0.1921, 0.5204, 0.4367], ["O", 0.4888, 0.8841, 0.8467], ["O", 0.9859, 0.4284, 0.1305], ["O", 0.6565, 0.2759, 0.5663], ["O", 0.3034, 0.836, 0.2314], ["O", 0.2443, 0.612, 0.1314], ["O", 0.4712, 0.2702, 0.72], ["O", 0.5566, 0.6933, 0.2193], ["Sc", 0.6326, 0.5513, 0.1174], ["O", 0.6602, 0.1367, 0.2121], ["Ta", 0.3008, 0.9612, 0.8541], ["O", 0.7738, 0.8245, 0.3125], ["Ta", 0.9134, 0.5381, 0.2311], ["Ta", 0.9755, 0.9016, 0.7503], ["O", 0.7515, 0.5301, 0.2437], ["O", 0.599, 0.3315, 0.884], ["O", 0.6112, 0.6685, 0.8764], ["O", 0.4611, 0.5135, 0.4696], ["O", 0.0966, 0.8509, 0.6429], ["O", 0.0016, 0.3011, 0.6812], ["O", 0.3571, 0.5708, 0.8635], ["Ta", 0.9596, 0.1179, 0.4128], ["Ta", 0.6652, 0.0979, 0.5661], ["O", 0.8997, 0.6861, 0.4749], ["O", 0.7757, 0.3526, 0.7691], ["O", 0.0291, 0.5584, 0.6295], ["Ta", 0.0486, 0.6058, 0.4797], ["O", 0.1325, 0.7544, 0.4364], ["O", 0.102, 0.8857, 0.1272], ["O", 0.286, 0.9805, 0.0264], ["Ta", 0.6152, 0.9953, 0.8797], ["Ta", 0.4478, 0.7931, 0.2945], ["Ta", 0.7865, 0.0887, 0.1251], ["O", 0.2001, 0.3686, 0.0666], ["Ta", 0.7809, 0.7168, 0.8969], ["O", 0.6838, 0.9441, 0.5092], ["O", 0.3601, 0.0057, 0.7017], ["Ta", 0.6143, 0.3545, 0.7005], ["O", 0.4409, 0.7485, 0.4515], ["O", 0.8143, 0.1363, 0.4923], ["O", 0.9343, 0.0606, 0.7689], ["O", 0.5392, 0.9237, 0.268], ["O", 0.312, 0.3277, 0.8803], ["Ta", 0.0709, 0.1667, 0.7311], ["Ta", 0.5231, 0.6425, 0.5653], ["O", 0.9625, 0.6922, 0.2114], ["O", 0.1446, 0.9947, 0.8129], ["O", 0.8826, 0.2195, 0.0652], ["O", 0.2762, 0.7992, 0.8718], ["O", 0.7476, 0.692, 0.0579], ["O", 0.2698, 0.9918, 0.488], ["Sc", 0.9521, 0.8739, 0.2356], ["O", 0.9722, 0.4958, 0.3771], ["Ta", 0.0509, 0.2954, 0.0361], ["O", 0.3355, 0.0842, 0.2367], ["O", 0.9347, 0.8026, 0.8771], ["O", 0.3372, 0.4143, 0.2876], ["O", 0.4249, 0.7441, 0.0317], ["O", 0.2945, 0.4535, 0.6322], ["O", 0.5839, 0.5098, 0.663], ["O", 0.7278, 0.422, 0.0384], ["O", 0.8939, 0.0713, 0.255], ["O", 0.452, 0.0878, 0.8873], ["O", 0.1059, 0.0055, 0.3261], ["Ta", 0.4547, 0.2511, 0.9089], ["Sc", 0.9493, 0.4567, 0.7572], ["Sc", 0.2475, 0.7807, 0.069], ["O", 0.9472, 0.9084, 0.4286], ["O", 0.0958, 0.2187, 0.8918], ["O", 0.6554, 0.0785, 0.7308], ["O", 0.051, 0.0686, 0.5581], ["O", 0.2271, 0.1883, 0.6761], ["O", 0.4596, 0.232, 0.0704], ["O", 0.6029, 0.9712, 0.0514], ["Ta", 0.7962, 0.8158, 0.4814], ["Ta", 0.1939, 0.0281, 0.1771], ["O", 0.6702, 0.7072, 0.5333], ["Ta", 0.263, 0.4592, 0.7914], ["O", 0.8599, 0.8577, 0.6448], ["Ta", 0.4523, 0.7158, 0.8737], ["O", 0.1128, 0.4881, 0.833], ["O", 0.5044, 0.1012, 0.5195], ["O", 0.3261, 0.2608, 0.481], ["O", 0.0184, 0.2556, 0.3831], ["O", 0.7208, 0.8753, 0.8532]]}, "structure_after_r2scan": {"lattice_angstrom": [[11.222, -0.026, 0.287], [-0.026, 11.459, 0.201], [0.287, 0.201, 11.47]], "sites_fractional": [["Sc", 0.4835, 0.046, 0.16], ["Ta", 0.3321, 0.4461, 0.4535], ["Sc", 0.6698, 0.8098, 0.1639], ["Ta", 0.7842, 0.309, 0.9544], ["Ta", 0.3238, 0.1242, 0.5693], ["O", 0.4773, 0.4539, 0.0827], ["O", 0.8508, 0.578, 0.8614], ["Ta", 0.0933, 0.9362, 0.4741], ["O", 0.4561, 0.7217, 0.6824], ["O", 0.8246, 0.892, 0.0829], ["O", 0.1124, 0.1228, 0.1261], ["O", 0.9404, 0.3732, 0.9506], ["O", 0.7161, 0.1381, 0.9453], ["Ta", 0.3108, 0.4508, 0.1208], ["O", 0.193, 0.5364, 0.4712], ["O", 0.5097, 0.9019, 0.8374], ["O", 0.9759, 0.4361, 0.148], ["O", 0.6483, 0.2802, 0.6004], ["O", 0.2946, 0.7899, 0.2173], ["O", 0.2412, 0.5877, 0.0802], ["O", 0.452, 0.3369, 0.7604], ["O", 0.5437, 0.6674, 0.2252], ["Sc", 0.63, 0.5265, 0.1434], ["O", 0.6567, 0.1016, 0.2044], ["Ta", 0.3327, 0.981, 0.8592], ["O", 0.7675, 0.8207, 0.3028], ["Ta", 0.9111, 0.5362, 0.2556], ["Ta", 0.9235, 0.907, 0.7471], ["O", 0.7477, 0.5225, 0.2681], ["O", 0.6092, 0.3322, 0.8998], ["O", 0.6361, 0.6957, 0.8447], ["O", 0.4888, 0.5057, 0.445], ["O", 0.0575, 0.9268, 0.6421], ["O", 0.9987, 0.294, 0.7209], ["O", 0.3827, 0.5811, 0.8544], ["Ta", 0.922, 0.1207, 0.3617], ["Ta", 0.649, 0.1099, 0.5474], ["O", 0.8935, 0.6984, 0.4647], ["O", 0.7852, 0.3711, 0.7855], ["O", 0.001, 0.5733, 0.6478], ["Ta", 0.0418, 0.6158, 0.4993], ["O", 0.1147, 0.7708, 0.4777], ["O", 0.116, 0.8677, 0.0889], ["O", 0.3345, 0.9729, 0.0367], ["Ta", 0.6337, 0.0084, 0.8662], ["Ta", 0.431, 0.7637, 0.2953], ["Ta", 0.7719, 0.056, 0.1011], ["O", 0.1852, 0.3385, 0.129], ["Ta", 0.789, 0.7116, 0.9074], ["O", 0.6761, 0.9593, 0.4982], ["O", 0.3729, 0.0323, 0.6977], ["Ta", 0.6265, 0.3749, 0.7219], ["O", 0.4066, 0.7222, 0.4526], ["O", 0.783, 0.1658, 0.4462], ["O", 0.9391, 0.0646, 0.7983], ["O", 0.5265, 0.893, 0.26], ["O", 0.3235, 0.3649, 0.9469], ["Ta", 0.0746, 0.171, 0.7906], ["Ta", 0.5106, 0.6322, 0.5597], ["O", 0.9615, 0.6843, 0.2082], ["O", 0.1818, 0.0325, 0.8515], ["O", 0.8742, 0.1943, 0.0601], ["O", 0.3012, 0.8166, 0.865], ["O", 0.7279, 0.6712, 0.0613], ["O", 0.2512, 0.0065, 0.4912], ["Sc", 0.9607, 0.8579, 0.199], ["O", 0.9791, 0.4998, 0.3974], ["Ta", 0.0335, 0.2833, 0.0921], ["O", 0.3296, 0.0465, 0.2501], ["O", 0.9467, 0.7889, 0.8587], ["O", 0.3246, 0.4537, 0.2849], ["O", 0.4456, 0.7341, 0.016], ["O", 0.3557, 0.5086, 0.6237], ["O", 0.6054, 0.5222, 0.6595], ["O", 0.7248, 0.396, 0.0706], ["O", 0.8867, 0.03, 0.2272], ["O", 0.4641, 0.1144, 0.8885], ["O", 0.1036, 0.9386, 0.2985], ["Ta", 0.4593, 0.2685, 0.9505], ["Sc", 0.9739, 0.4527, 0.7827], ["Sc", 0.262, 0.761, 0.0466], ["O", 0.9196, 0.9381, 0.436], ["O", 0.0989, 0.231, 0.934], ["O", 0.6605, 0.074, 0.7115], ["O", 0.0492, 0.1106, 0.4581], ["O", 0.2066, 0.1862, 0.6749], ["O", 0.4598, 0.2136, 0.1002], ["O", 0.6175, 0.961, 0.0429], ["Ta", 0.7808, 0.82, 0.4681], ["Ta", 0.2028, 0.9975, 0.1641], ["O", 0.6468, 0.7147, 0.5065], ["Ta", 0.3196, 0.4573, 0.7816], ["O", 0.8256, 0.8487, 0.6387], ["Ta", 0.4696, 0.7305, 0.8549], ["O", 0.1586, 0.4611, 0.7967], ["O", 0.4919, 0.1256, 0.5067], ["O", 0.3226, 0.2882, 0.4942], ["O", 0.971, 0.2418, 0.259], ["O", 0.7553, 0.8992, 0.8525]]}, "run_times": ["r²SCAN and HSE06 on the channel's crystal in our DFT code (4 atoms): 11 s on 16 vCPUs (Intel Xeon).", "melt, quench and vibrations of the glass with PET-MAD, 6 runs (99 atoms): 1,970 to 3,091 s each on 4 vCPUs (AMD EPYC).", "r²SCAN relaxation of the glass in our DFT code, 6 runs (99 atoms): 125 to 1,124 s each on 16 vCPUs (AMD EPYC, Intel Xeon).", "levels of the glass in our DFT code, once with HSE06 and twice with dielectric-dependent PBE0, 6 runs (99 atoms): 198 to 1,037 s each on 16 vCPUs (AMD EPYC, Intel Xeon).", "melt and quench of the insulator on the channel with PET-MAD, 10 runs (276 atoms): 581 to 1,950 s each on 16 vCPUs (AMD EPYC, Intel Xeon).", "r²SCAN relaxation of the stack in our DFT code, 10 runs (366 atoms): 359 to 1,039 s each on 16 vCPUs (AMD EPYC, Intel Xeon)."]}